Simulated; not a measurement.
{"formula": "Sm4O4Se3", "space_group": "Amm2", "property": "Bader charges", "method": {"name": "r²SCAN, with Bader's analysis of the density", "program": "our DFT code", "known_error": "In our tests on ten compounds of lanthanides with 4f in the core, our DFT code's charge on the lanthanide was 0.03 to 0.08 e higher than VASP's, and no other element's differed by more."}, "notes": ["Sites are numbered by element in the order of the structure's list, and are given only where an element's atoms differ by 0.05 e or more.", "A Bader charge is not an oxidation state: in a salt it's usually smaller, and in an alloy it also counts how the atoms share the space.", "Our own script averages the atoms' charges, and gives any maximum of the density on a bond between two like atoms of a non-metal or metalloid to those atoms.", "The remaining notes are on the crystal's structure and ground state.", "Sm is calculated as trivalent, with its 4f electrons held in the core, so their moment and levels are left out. Its PAW file is pslibrary's, regenerated with an added f projector that was set by agreement with VASP.", "Sm's empty 4f level may really lie below the conduction band, and narrow the gap.", "The gap in r²SCAN is typically 20 to 30% too narrow, by our tests."], "values": {"mean_charges_e": {"Sm": 2.1, "O": -1.4, "Se": -0.93}, "charges_of_unlike_sites_e": {"Se1": -1.21, "Se2": -0.79}, "mean_basin_volumes_Å3": {"Sm": 16.5, "O": 13.9, "Se": 29.8}}, "structure": {"cell": {"a": 8.408, "b": 3.945, "c": 12.737}, "sites": [["Sm", "2a", 0, 0, 0], ["Sm", "2b", 0.5, 0, 0.0168], ["Sm", "4c", 0.2369, 0, 0.6807], ["O", "2a", 0, 0, 0.5871], ["O", "2b", 0.5, 0, 0.6145], ["O", "4c", 0.2442, 0, 0.0854], ["Se", "2a", 0, 0, 0.3108], ["Se", "4c", 0.3531, 0, 0.3539]], "relaxed_in": "r²SCAN", "starting_structure": "a measured one from the Crystallography Open Database"}, "ground_state": {"method": "r²SCAN", "program": "our DFT code", "energy_above_hull_meV_per_atom": 0, "magnetic_order_without_4f_moments": "none"}, "run_times": {"this_property": ["Our DFT code, r²SCAN single point with Bader charges (11 atoms, 240 k-points): 40 s on 4 vCPUs (AMD EPYC)."]}}